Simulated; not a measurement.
{"conductor": "CoAl (CsCl type)", "space_group": "Pm-3m (221)", "shape": "a free-standing (100) film with both faces ending in Al", "atoms_in_the_bare_cut's_repeat": "Al11Co10", "nominal_thickness_nm_at_PBEsol's_lattice": 2.96, "series": ["The (100) films of CoAl (CsCl type) with both faces ending in Al", "Conductors' bare films of about 3 nm in thickness"], "about": "The ballistic conductance counts the channels that are open along the current, with the atoms at rest. It's the most that this perfect periodic structure could pass, with ideal contacts, and isn't a resistivity: a real line conducts far less once it's longer than a mean free path, and roughness can scatter its surface's states most.", "method": "Plane-wave PAW DFT in VASP, in PBEsol, r²SCAN and RPBE, at 450 eV, with the datasets Al and Co, about 15 Å of vacuum and no dipole correction. The structure is PBEsol's, and in r²SCAN and RPBE it's scaled evenly to that method's own bulk volume, without being relaxed again. The self-consistent run, which gives the work function, has a Gaussian smearing of 0.06 eV, and k-points that span 60 Å or more. In its fixed potential we took the bands and their slopes at 136 k-points in PBEsol. Our own script then continued each level linearly across its cell of that mesh, found the chemical potential at 300 K, and averaged the number of open channels over the electrons' energies. The bulk's values are calculated likewise, along the same direction. The nominal thickness is that of a layer that holds the conductor's atoms at the bulk's mean volume for an atom. The excess energy is at 0 K, over as much of the bulk crystal as its atoms make, with the rest as Al metal. That is a lower bound, as the conductor may form a richer compound before it can stand beside that element. 1 fΩ m² is 10⁻¹⁵ Ω m², and one quantum is 77.5 µS.", "structure_found_by": "It's a flat cut through the crystal. It keeps PBEsol's bulk lattice along its plane, in the shortest repeat. PBEsol relaxed all its atoms, both as cut and from a shaken start with no symmetry. The shaken one ended no lower, to within 7 meV, so PBEsol then relaxed the other. Longer repeats and other packings weren't searched, so it needn't be the lowest form, and a real film might reconstruct or break up. PBEsol's relaxation has 0.1 eV of smearing, and k-points that span 40 Å or more. With those it also tried a start with parallel moments and one with mixed signs. The cell is 0.037 eV lower with moments, so it was relaxed again with them, and the other methods start from those. Each method's final run also started from larger moments, whose state is taken, with no further relaxation, if it's over 3 meV lower. Another magnetic order may be lower still.", "tests": "Our sums gave free electrons' exact conductance within 1% in one, two and three dimensions, but they can miscount at a node or a small gap, usually upwards, unless the mesh there is very fine. Several metals' bulk conductances are within about 1% of those that a second code, our DFT code, gave by another method, and CoSi's and CuAl2's within 3%. A finer mesh moved most tested bulks' by at most about 1%. In seven films, of Cu, Ru, Mo, NiAl, MoP, CoSi and NbAs, a cutoff of 600 eV, 5 Å more vacuum, denser k-points or a finer mesh for the bands moved r²SCAN's conductance by at most 1.1%, its excess energy by 0.4% and its work function by 0.03 eV (0.7%). ", "lab_check": "The conductance hasn't been checked against measurements. The work functions missed our check, on 24 clean faces of ten elements, in films of 1.5 nm or more, against Derry, Kern and Worth's recommended values (as arXiv:1902.07811 quotes them). On average r²SCAN's were 0.28 eV (5.9%) off, PBEsol's 0.20 eV (4.2%) and RPBE's 0.41 eV (8.7%), mostly too low, where our mark was 5%. Their changes between faces were 38 to 43% off, against a mark of 35%, though about 89% had the right sign.", "doubts": ["Some of these results are doubtful; see the notes after them."], "results": {"PBEsol": {"ballistic_conductance_along": {"[010]": {"in_quanta_of_2e2_over_h_per_nm_of_width": 20.1, "per_area_of_the_cross_section_per_fOhm_m2": 0.526, "the_bulk's_per_fOhm_m2": 0.486, "over_the_bulk's": 1.08, "quanta_with_the_chemical_potential_shifted_by_eV": {"-0.2": 16.3, "-0.1": 18.0, "+0.1": 24.5, "+0.2": 32.6}, "percent_in_the_up_spin": 60, "conductivity_over_the_bulk's_if_all_states_had_one_lifetime": 1.03}, "[011]": {"in_quanta_of_2e2_over_h_per_nm_of_width": 18.4, "per_area_of_the_cross_section_per_fOhm_m2": 0.481, "the_bulk's_per_fOhm_m2": 0.436, "over_the_bulk's": 1.1, "quanta_with_the_chemical_potential_shifted_by_eV": {"-0.2": 14.8, "-0.1": 16.3, "+0.1": 22.5, "+0.2": 32.1}, "percent_in_the_up_spin": 61, "conductivity_over_the_bulk's_if_all_states_had_one_lifetime": 1.03}}, "density_of_states_at_the_chemical_potential_per_eV_and_atom_of_the_conductor": 0.407, "the_bulk's_density_of_states": 0.343, "work_function_eV": 3.75, "excess_energy_eV_per_atom": 0.071, "excess_energy_per_nominal_surface_J_m2": 1.51, "moments_in_the_atoms'_spheres_muB": {"least": 0.0, "most": 0.51, "sum": 1.42}}, "r²SCAN": {"lengths_scaled_by": 0.9994, "ballistic_conductance_along": {"[010]": {"in_quanta_of_2e2_over_h_per_nm_of_width": 17.5, "per_area_of_the_cross_section_per_fOhm_m2": 0.458, "the_bulk's_per_fOhm_m2": 0.416, "over_the_bulk's": 1.1, "quanta_with_the_chemical_potential_shifted_by_eV": {"-0.2": 17.6, "-0.1": 17.6, "+0.1": 19.1, "+0.2": 24.0}, "percent_in_the_up_spin": 70, "conductivity_over_the_bulk's_if_all_states_had_one_lifetime": 1.12}, "[011]": {"in_quanta_of_2e2_over_h_per_nm_of_width": 16.3, "per_area_of_the_cross_section_per_fOhm_m2": 0.425, "the_bulk's_per_fOhm_m2": 0.379, "over_the_bulk's": 1.12, "quanta_with_the_chemical_potential_shifted_by_eV": {"-0.2": 16.3, "-0.1": 16.3, "+0.1": 18.4, "+0.2": 24.2}, "percent_in_the_up_spin": 71, "conductivity_over_the_bulk's_if_all_states_had_one_lifetime": 1.12}}, "density_of_states_at_the_chemical_potential_per_eV_and_atom_of_the_conductor": 0.305, "the_bulk's_density_of_states": 0.299, "work_function_eV": 3.73, "excess_energy_eV_per_atom": 0.062, "excess_energy_per_nominal_surface_J_m2": 1.3, "moments_in_the_atoms'_spheres_muB": {"least": -0.01, "most": 0.74, "sum": 2.53}}, "RPBE": {"lengths_scaled_by": 1.0172, "ballistic_conductance_along": {"[010]": {"in_quanta_of_2e2_over_h_per_nm_of_width": 18.9, "per_area_of_the_cross_section_per_fOhm_m2": 0.486, "the_bulk's_per_fOhm_m2": 0.467, "over_the_bulk's": 1.04, "quanta_with_the_chemical_potential_shifted_by_eV": {"-0.2": 16.7, "-0.1": 17.2, "+0.1": 23.4, "+0.2": 31.7}, "percent_in_the_up_spin": 64, "conductivity_over_the_bulk's_if_all_states_had_one_lifetime": 1.04}, "[011]": {"in_quanta_of_2e2_over_h_per_nm_of_width": 17.3, "per_area_of_the_cross_section_per_fOhm_m2": 0.445, "the_bulk's_per_fOhm_m2": 0.419, "over_the_bulk's": 1.06, "quanta_with_the_chemical_potential_shifted_by_eV": {"-0.2": 15.2, "-0.1": 15.7, "+0.1": 22.0, "+0.2": 31.9}, "percent_in_the_up_spin": 65, "conductivity_over_the_bulk's_if_all_states_had_one_lifetime": 1.04}}, "density_of_states_at_the_chemical_potential_per_eV_and_atom_of_the_conductor": 0.376, "the_bulk's_density_of_states": 0.374, "work_function_eV": 3.57, "excess_energy_eV_per_atom": 0.06, "excess_energy_per_nominal_surface_J_m2": 1.22, "moments_in_the_atoms'_spheres_muB": {"least": -0.01, "most": 0.62, "sum": 1.74}}}, "agreement_on_the_conductance_per_area": {"[010]": {"range_across_methods_as_percent_of_their_mean": 14, "it_is": "above the bulk's in every method"}, "[011]": {"range_across_methods_as_percent_of_their_mean": 12, "it_is": "above the bulk's in every method"}}, "inside_the_film": {"about": "In PBEsol. The shares of the conductance along [010] weigh each state by its projections on the atoms' spheres, which favour d orbitals.", "layers": 21, "spacings_of_the_top_layers_in_the_bulk_and_here_A": [[1.412, 1.312], [1.412, 1.481], [1.412, 1.429]], "percent_of_the_conductance_by_layer_from_the_top": [["Al", 1.4], ["Co", 12.6], ["Al", 0.5], ["Co", 10.3], ["Al", 0.4], ["Co", 8.4], ["Al", 0.3], ["Co", 8.0], ["Al", 0.3], ["Co", 7.7], ["Al", 0.3], ["Co", 7.7], ["Al", 0.3], ["Co", 8.0], ["Al", 0.3], ["Co", 8.4], ["Al", 0.4], ["Co", 10.3], ["Al", 0.5], ["Co", 12.6], ["Al", 1.4]], "surface_states": {"about": "States with over three quarters of their weight within 5 Å of the outermost atoms. We haven't tested which of them are topological.", "percent_of_the_conductance": 22, "percent_of_the_atoms_that_lie_there": 38}}, "structure_in_PBEsol": {"repeat_A": [[2.8232, 0.0, 0.0], [0.0, 2.8232, 0.0]], "currents'_directions": {"[010]": [1.0, 0.0, 0.0], "[011]": [0.707, 0.707, 0.0]}, "atoms_A": [["Al", 1.412, 1.412, 7.5], ["Co", 2.823, 2.823, 8.812], ["Al", 1.412, 1.412, 10.292], ["Co", 2.823, 2.823, 11.721], ["Al", 1.412, 1.412, 13.133], ["Co", 2.823, 2.823, 14.555], ["Al", 1.412, 1.412, 15.962], ["Co", 2.823, 2.823, 17.376], ["Al", 1.412, 1.412, 18.782], ["Co", 2.823, 2.823, 20.192], ["Al", 1.412, 1.412, 21.6], ["Co", 2.823, 2.823, 23.008], ["Al", 1.412, 1.412, 24.418], ["Co", 2.823, 2.823, 25.824], ["Al", 1.412, 1.412, 27.238], ["Co", 2.823, 2.823, 28.645], ["Al", 1.412, 1.412, 30.067], ["Co", 2.823, 2.823, 31.479], ["Al", 1.412, 1.412, 32.908], ["Co", 2.823, 2.823, 34.388], ["Al", 1.412, 1.412, 35.7]], "their_moments_muB": [0.01, 0.5, 0.0, 0.12, 0.0, 0.04, 0.0, 0.01, 0.0, 0.0, 0.0, 0.0, 0.0, 0.01, 0.0, 0.04, 0.0, 0.12, 0.0, 0.5, 0.01]}, "notes_on_the_results": {"doubts": ["In r²SCAN a start from larger moments didn't settle or gave no result."]}, "run_times": ["PBEsol relaxation of a bulk crystal, in VASP, 3 runs (1 to 2 atoms): 5 to 7 s each on 16 vCPUs (AMD EPYC).", "PBEsol bands of a bulk crystal, in VASP (2 atoms): 82 s on 16 vCPUs (AMD EPYC).", "r²SCAN relaxation of a bulk crystal, in VASP, 4 runs (1 to 2 atoms): 12 to 30 s each on 16 vCPUs (AMD EPYC).", "r²SCAN bands of a bulk crystal, in VASP (2 atoms): 194 s on 16 vCPUs (AMD EPYC).", "RPBE relaxation of a bulk crystal, in VASP, 4 runs (1 to 2 atoms): 6 to 12 s each on 16 vCPUs (AMD EPYC).", "RPBE bands of a bulk crystal, in VASP (2 atoms): 70 s on 16 vCPUs (AMD EPYC).", "PBEsol relaxation of a film, in VASP, 4 runs (21 atoms): 190 to 831 s each on 16 vCPUs (AMD EPYC, Intel Xeon).", "PBEsol single point of a film, in VASP, 3 runs (21 atoms): 578 to 942 s each on 16 vCPUs (AMD EPYC, Intel Xeon).", "PBEsol bands of a film, in VASP (21 atoms): 1,845 s on 16 vCPUs (AMD EPYC).", "PBEsol single point of a bulk crystal, in VASP, 2 runs (1 to 2 atoms): 5 to 12 s each on 16 vCPUs (AMD EPYC).", "r²SCAN bands of a film, in VASP (21 atoms): 13,260 s on 16 vCPUs (Intel Xeon).", "r²SCAN single point of a film, in VASP (21 atoms): 15,688 s on 16 vCPUs (Intel Xeon).", "r²SCAN single point of a bulk crystal, in VASP, 2 runs (1 to 2 atoms): 20 to 33 s each on 16 vCPUs (AMD EPYC).", "RPBE bands of a film, in VASP (21 atoms): 1,482 s on 16 vCPUs (Intel Xeon).", "RPBE single point of a film, in VASP (21 atoms): 976 s on 16 vCPUs (AMD EPYC).", "RPBE single point of a bulk crystal, in VASP, 2 runs (1 to 2 atoms): 24 to 37 s each on 16 vCPUs (AMD EPYC)."]}